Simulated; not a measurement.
{"formula": "Sc11Nb3O24", "space_group": "P1", "property": "point defect", "of": {"defect": "Fe on Sc's site", "site": ["Sc", "1a", 0.3013, 0.6387, 0.8267]}, "method": {"name": "r²SCAN supercell at one k-point, searched from several starting structures in PBEsol, corrected for its size, and set against HSE06's band edges", "program": "VASP 6.6.1, with our DFT code for the band edges and the permittivity, and pydefect 0.10.1 for the correction", "known_error": "Twenty-nine levels of Ti to Cu, nearly all in tetrahedral semiconductors, were 0.2 eV from measured ones on average, but both in gaps of over 3.5 eV were 0.8 too high; formation energies were 0.5 eV off for Schottky and Frenkel pairs, nearly all in halides, and a like calculation of neutral oxygen vacancies was 0.8 eV off."}, "notes": ["Only the nearest neighbours are listed, so longer bonds may be left out.", "The remaining notes are on the crystal's structure and ground state.", "In a wide-gap oxide of Ti, V, Nb, Ta, Mo or W, the gap in r²SCAN is typically 0 to 15% below the measured edge of absorption, by our tests."], "caution": "Some of these results are doubtful; see the notes after them.", "structure": {"cell": {"a": 6.071, "b": 6.115, "c": 23.563, "alpha": 92.93, "beta": 92.93, "gamma": 99.26}, "sites": [["Sc", "1a", 0, 0, 0], ["Sc", "1a", 0.0055, 0.8263, 0.1546], ["Sc", "1a", 0.0232, 0.6618, 0.3032], ["Sc", "1a", 0.0427, 0.3941, 0.5692], ["Sc", "1a", 0.0479, 0.1536, 0.8674], ["Sc", "1a", 0.2276, 0.7498, 0.687], ["Sc", "1a", 0.234, 0.5146, 0.9823], ["Sc", "1a", 0.2733, 0.8998, 0.5533], ["Sc", "1a", 0.2733, 0.4138, 0.1175], ["Sc", "1a", 0.3013, 0.6387, 0.8267], ["Sc", "1a", 0.477, 0.0064, 0.9364], ["Sc", "1a", 0.4869, 0.7766, 0.2312], ["Sc", "1a", 0.5118, 0.5088, 0.4986], ["Sc", "1a", 0.5145, 0.1569, 0.8043], ["Sc", "1a", 0.5517, 0.6571, 0.3664], ["Sc", "1a", 0.7315, 0.2608, 0.1857], ["Sc", "1a", 0.7381, 0.0229, 0.4815], ["Sc", "1a", 0.7719, 0.4114, 0.0548], ["Sc", "1a", 0.8048, 0.1451, 0.326], ["Sc", "1a", 0.8108, 0.91, 0.6149], ["Sc", "1a", 0.9805, 0.5099, 0.4354], ["Sc", "1a", 0.9827, 0.2716, 0.7312], ["Nb", "1a", 0.2561, 0.2452, 0.2491], ["Nb", "1a", 0.2724, 0.0849, 0.404], ["Nb", "1a", 0.5113, 0.3189, 0.6517], ["Nb", "1a", 0.5437, 0.8928, 0.0755], ["Nb", "1a", 0.7535, 0.7491, 0.7492], ["Nb", "1a", 0.7675, 0.5817, 0.9041], ["O", "1a", 0.0245, 0.6197, 0.7584], ["O", "1a", 0.0499, 0.5076, 0.8791], ["O", "1a", 0.0536, 0.7042, 0.608], ["O", "1a", 0.0845, 0.3039, 0.0453], ["O", "1a", 0.1282, 0.1694, 0.172], ["O", "1a", 0.1532, 0.1177, 0.3217], ["O", "1a", 0.1628, 0.7614, 0.3865], ["O", "1a", 0.1593, 0.8335, 0.2342], ["O", "1a", 0.1938, 0.6028, 0.5061], ["O", "1a", 0.2252, 0.2024, 0.946], ["O", "1a", 0.2327, 0.407, 0.6796], ["O", "1a", 0.2357, 0.3003, 0.7982], ["O", "1a", 0.2945, 0.865, 0.0103], ["O", "1a", 0.2966, 0.9541, 0.8564], ["O", "1a", 0.3054, 0.7625, 0.1238], ["O", "1a", 0.3386, 0.536, 0.2941], ["O", "1a", 0.3734, 0.4078, 0.4135], ["O", "1a", 0.388, 0.0683, 0.4811], ["O", "1a", 0.4028, 0.0089, 0.6422], ["O", "1a", 0.4027, 0.3687, 0.5769], ["O", "1a", 0.4438, 0.8414, 0.7572], ["O", "1a", 0.4663, 0.6496, 0.9218], ["O", "1a", 0.4731, 0.4564, 0.1962], ["O", "1a", 0.4883, 0.555, 0.0481], ["O", "1a", 0.5304, 0.1952, 0.1043], ["O", "1a", 0.5327, 0.1291, 0.2585], ["O", "1a", 0.5559, 0.0115, 0.3788], ["O", "1a", 0.5919, 0.8156, 0.5481], ["O", "1a", 0.6299, 0.6677, 0.6707], ["O", "1a", 0.6456, 0.3273, 0.7331], ["O", "1a", 0.6525, 0.6142, 0.822], ["O", "1a", 0.6539, 0.2591, 0.8876], ["O", "1a", 0.6823, 0.0989, 0.0081], ["O", "1a", 0.6976, 0.9175, 0.1693], ["O", "1a", 0.7291, 0.71, 0.446], ["O", "1a", 0.7413, 0.8057, 0.296], ["O", "1a", 0.791, 0.3635, 0.505], ["O", "1a", 0.8019, 0.4606, 0.3561], ["O", "1a", 0.8102, 0.2613, 0.632], ["O", "1a", 0.8316, 0.0376, 0.7946], ["O", "1a", 0.852, 0.8461, 0.0719], ["O", "1a", 0.8632, 0.9067, 0.9145], ["O", "1a", 0.8897, 0.568, 0.9808], ["O", "1a", 0.9134, 0.488, 0.1365], ["O", "1a", 0.9455, 0.3479, 0.2563], ["O", "1a", 0.9725, 0.1528, 0.421], ["O", "1a", 0.9734, 0.9499, 0.6994], ["O", "1a", 0.998, 0.0534, 0.5482]], "relaxed_in": "r²SCAN", "starting_structure": "a calculated one from the Materials Project"}, "values": {"stable_charges": null, "transition_levels": null, "formation_energy_with_fermi_level_at_valence_band_top_eV": null, "formation_energy_with_fermi_level_in_mid_gap_eV": null}, "ground_state": {"method": "r²SCAN", "program": "our DFT code", "energy_above_hull_meV_per_atom": 12, "magnetic_order": "none"}, "notes_on_the_results": {"notes": ["Charges from +1 to −3 were calculated, in a supercell of 228 atoms whose images lie 9.3 Å apart. There, at one mean-value k-point, away from Γ, VASP relaxed 34 defect structures with PBEsol, and then, with r²SCAN, the best at each charge that the defect held. A relaxation stops, often at its first step in the second functional, once it is predicted to gain under 4 meV more in the first or 8 meV in the second, and that gain is counted. One that runs out of steps may have up to 50 meV left. The size correction (after Kumagai and Oba) uses a static permittivity of 24 to 32 by axis. Of two sites it is on the one that is lowest at a charge of −1, by 0.34 eV in PBEsol. Its other charges were started only there, and on another site its levels may differ. Of the 22 sites that Sc has, only three were calculated.", "The band edges are HSE06's, by our DFT code, 4.5 eV apart. Aligned by the mean electrostatic potential, HSE06's valence-band top lies 0.66 eV below r²SCAN's, and its conduction-band bottom 0.42 eV above r²SCAN's, whose gap is 3.45 eV with the supercell's settings. Unless it is said below, a deep level stays put while those edges move, so its depth changes by that edge's shift.", "The defect's levels aren't settled, since at a charge of −2 and −3 a run didn't finish or didn't settle.", "The study goes on without counting those runs of the defect, so none of the numbers below is settled. That leaves no calculated state at a charge of −3, though one there may be stable. It may lie far lower, so any formation energy below may be far too high, and any charge beyond those that were calculated is a guess. As the Fermi level rises through the gap, the defect's charge goes from +1 to 0, then −1, then −2. (+1/0) lies 1.34 eV above the valence-band top and 3.18 eV below the conduction-band bottom. (0/−1) lies 3.15 eV above the valence-band top and 1.37 eV below the conduction-band bottom. (−1/−2) lies 4.18 eV above the valence-band top and 0.34 eV below the conduction-band bottom.", "At a charge of −1, with four unpaired electrons and 91% of the atoms' spin on one Fe, it has 5 O at 1.95 to 2.21 Å, where Sc had 7 O at 2.02 to 2.40 Å (of which 2 O are now 2.52 to 2.94 Å away), and lies 0.3 Å off the site. At a charge of −2, with three unpaired electrons and 79% of the atoms' spin on one Fe, it has 4 O at 1.93 to 2.18 Å, where Sc had 7 O at 2.02 to 2.40 Å (of which 3 O are now 2.60 to 3.25 Å away), and lies 0.9 Å off the site. At a charge of 0, with five unpaired electrons and 85% of the atoms' spin on one Fe, it has 6 O at 1.92 to 2.20 Å, where Sc had 7 O at 2.02 to 2.40 Å (of which 1 O is now 2.78 Å away). At a charge of +1, with four unpaired electrons and 87% of the atoms' spin on one Fe, it has 6 O at 1.80 to 2.20 Å, where Sc had 7 O at 2.02 to 2.40 Å (of which 1 O is now 2.81 Å away).", "Formation energy, not settled: 0.60 eV with the Fermi level in mid-gap (−0.74 eV at the valence-band top and −1.12 eV at the conduction-band bottom), under the conditions of growth that favour the defect most, with chemical potentials, counted from the elements at 0 K, of −0.65 eV for Fe and −6.08 eV for Sc, in equilibrium with solid Sc₂O₃ from the Materials Project and solid Fe₂O₃ from the Materials Project. Where the energy is below zero, the defect would form until it had moved the Fermi level. These energies put the crystal 12 meV per atom above its competing phases of other formulas, which is within the functional's error, so it is taken as level with them, which narrows the chemical potentials' range or fixes them.", "At a charge of −1 the defect can capture a hole from the valence-band top, which frees 3.15 eV. Its luminescence isn't settled, since its levels aren't, so these numbers are only for information. The atoms then move, by 2.3 amu^½ Å in mass-weighted distance, and give 0.88 eV to phonons, so the emission peaks at 2.27 eV. Of that relaxation, 0.16 eV is the correction for the cell's size, mostly for the ions' polarisation beyond it. The motion and its forces are only those within the cell. By the forces that set off that motion, the phonons' mean energy is 70 meV, and so the Huang–Rhys factor is 13. That makes the band 0.59 eV wide at half its height in the cold, and 0.63 eV at 300 K. The two states' parabolas cross 1.5 eV up, which is the classical barrier to capture without light. Any error in HSE06's gap passes into these energies.", "At a charge of +1, −2 and −3 at least one starting structure didn't settle, or rearranged the whole cell, and is left out. It didn't settle on every site, so a lower one may have been missed. Where Fe has a partly filled d or f shell, its levels are less sure, since r²SCAN misplaces such a shell.", "These further numbers aren't settled. A state at a charge of −3 isn't counted, since some of the charge is in a band. If it is counted, then by r²SCAN's own states, at +1, 0, −1, −2 and −3, (−2/−3) lies 0.26 eV below the conduction-band bottom. A carrier in a wide orbital is counted from its band edge there, and moves with it from r²SCAN to HSE06. The energy of so spread an electron depends on the cell. At its one k-point, the perfect crystal's lowest empty level lies 0.00 eV above the conduction-band bottom.", "Another form of this crystal is 4 meV per atom lower, so this one may be unstable to a distortion that this supercell can't hold."]}, "run_times": {"this_property": ["Our DFT code, r²SCAN single point (76 atoms, 16 k-points): 23 s on 16 vCPUs (AMD EPYC).", "Our DFT code, HSE06 single point with band energies (76 atoms, 9 k-points, bands at 4 k-points): 12 min on 32 vCPUs (AMD EPYC).", "Our DFT code, r²SCAN single point with band energies (76 atoms, 30 k-points, bands at 4 k-points): 50 s on 16 vCPUs (AMD EPYC).", "Our DFT code, r²SCAN DFPT Γ-point phonons, permittivity and Born charges with their ground state (76 atoms, 16 k-points, further k-points of its own for the field's response): 90 min on 16 vCPUs (AMD EPYC).", "pydefect, finite-size charge corrections, 28 runs: 3 to 6 s each on 4 vCPUs, summing to 1.8 min.", "Its runs, timed or not, include those on the perfect crystal, and any on an element, but not those behind its hull of competing phases."]}}